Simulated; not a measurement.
{"formula": "La3CuCo2O9", "space_group": "P-3c1", "property": "band gap", "method": {"name": "HSE06, without phonons or spin–orbit coupling", "program": "dft", "known_error": "In our tests on 44 magnetic insulators of 3d metals, HSE06 missed the measured gap, mostly an edge of absorption, by 0.7 eV on average, and was usually too wide."}, "notes": ["HSE06 can hold up moments and open a false gap in a compound that is really a metal, as many with one d electron or a mixed valence are.", "The remaining notes are on the crystal's structure and ground state.", "r²SCAN binds monovalent Cu in oxides too weakly against divalent Cu and the metal, by about 0.1 eV for each Cu atom in our test against measurement. So it makes Cu₂O unstable against CuO and Cu, though the real one is stable.", "r²SCAN+U can choose the wrong magnetic order, or give one to a crystal that really has none."], "caution": "Some of these results are doubtful; see the notes after them.", "structure": {"cell": {"a": 5.502, "c": 13.212}, "sites": [["La", "2a", 0, 0, 0.25], ["La", "4d", "1/3", "2/3", 0.0822], ["Cu", "2b", 0, 0, 0], ["Co", "4d", "1/3", "2/3", 0.333], ["O", "6f", 0.4422, 0, 0.25], ["O", "12g", 0.1125, 0.3375, 0.9161]], "relaxed_in": "r²SCAN+U (U = 2.3 eV on Co)", "starting_structure": "a calculated one from the Materials Project"}, "values": {"band_gap_eV": 1.24, "gap_type": "indirect", "valence_top_at": "M", "conduction_bottom_at": "H", "least_direct_gap_eV": 1.41, "least_direct_gap_at": "M", "sizes_of_the_largest_moments_within_atomic_spheres_μB": {"Co": 2.27, "Cu": 0.94, "O": 0.15}}, "ground_state": {"method": "r²SCAN+U", "program": "dft", "energy_above_hull_meV_per_atom": 16, "band_gap_eV": 0.59, "magnetic_order": "antiferromagnetic"}, "notes_on_the_results": {"notes": ["Those differ slightly, which adds to the error of any difference between the runs, and can by itself fail a check.", "HSE06's state is the lower of two that were found with the d or f orbitals filled differently, by 26 meV per atom.", "The remaining notes are on the crystal's structure and ground state.", "In its magnetic order, a distortion shifts atoms by up to 0.05 Å, which is averaged out in the structure that is given."]}, "run_times": {"this_property": ["HSE06 single point with band energies (30 atoms, 36 k-points, bands at 8 k-points, spin-polarised): 25 min on 16 vCPUs (AMD EPYC).", "PBEsol+U single point, 6 runs (30 atoms, 9 k-points, spin-polarised): 18 to 83 s each on 4 vCPUs (AMD EPYC), summing to 5.3 min.", "PBEsol+U search for the lowest filling of the orbitals (30 atoms, 9 k-points, spin-polarised, light settings): 4.0 min on 4 vCPUs (AMD EPYC).", "HSE06 single point with band energies (30 atoms, 36 k-points, bands at 8 k-points, spin-polarised): 4.2 min on 16 vCPUs (AMD EPYC).", "Together these used 8.5 vCPU-hours."]}}